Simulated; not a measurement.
{"formula": "Ru2NbGa", "space_group": "Fm-3m", "property": "optical response and colour of a metal", "method": {"name": "r²SCAN", "program": "dft", "known_error": "In our tests on 21 metals, its reflectance near 633 nm missed the measured one by 4 percentage points in the median, but by 19 to 28 in copper, TiN and AuAl₂, and in an earlier test by 38 in VN."}, "notes": ["The spectrum is that of independent particles, without local fields or spin–orbit coupling. The free electrons' damping isn't calculated, but taken as 0.1 eV. The transitions between bands are smeared by 0.1 eV, and their lifetimes, which would smooth peaks and dips, are left out.", "A reflectance is a flat surface's at normal incidence, and the colour is that of its mirror reflection in daylight. They and ε are means over polarisations. The film is free-standing and has that mean ε, and the sunlight is AM1.5G. The sphere is far smaller than the wavelength, and a value for a range is a mean over photon energy."], "caution": "Some of these results are doubtful; see the notes after them.", "values": {"unscreened_plasma_energy_of_free_electrons_eV": null, "lowest_plasmon_eV": null, "interband_onset_eV": 0.38, "reflectance_percent": {"450 nm": 60, "550 nm": 55, "633 nm": 54, "650 nm": 54}, "permittivity_at_633_nm": {"ε1": 31, "ε2": 22}, "interband_ε2": {"0.5 eV": 4.2, "0.75 eV": 7.6, "1 eV": 11, "1.25 eV": 13, "1.5 eV": 19, "2 eV": 23, "3 eV": 49, "5 eV": 15}, "colour_CIELAB": {"L*": 79, "a*": 1, "b*": -4, "C*": 4}, "sunlight_absorbed_by_an_opaque_piece_percent": 46, "daylight_through_a_10_nm_film_percent": 13, "absorption_of_a_small_sphere_in_water_um2_per_um3": {"400 to 700 nm": 4.0, "700 to 1350 nm": 1.4}, "mean_interband_ε2_from_800_to_2500_nm": 11}, "structure": {"cell": {"a": 6.157}, "sites": [["Ru", "8c", 0.25, 0.25, 0.25], ["Nb", "4a", 0, 0, 0], ["Ga", "4b", 0.5, 0.5, 0.5]], "relaxed_in": "r²SCAN", "starting_structure": "a calculated one from the Open Quantum Materials Database"}, "ground_state": {"method": "r²SCAN", "program": "dft", "energy_above_hull_meV_per_atom": 0, "magnetic_order": "none"}, "notes_on_the_results": {"notes": ["In this method it is a semimetal, whose few free carriers depend on how the Fermi level is smeared. Their plasma energy comes out about 1.2 eV, which is too rough to count as a value, and the plasmon gets none either.", "Up to 8 eV, the mean ε₂ of the transitions between bands has a local peak of 50 at 3.0 eV. It first reaches 1 at 0.38 eV.", "The absorption of a small sphere of it in water has no strong, clear peak between 0.5 and 5 eV, but rises to 34 μm² per μm³ by 5 eV. The sphere's plasmon needs ε₁ near −3.5 and a small ε₂."]}, "run_times": {"this_property": ["r²SCAN single point with independent-particle optics (4 atoms, 1,024 k-points, 34 empty bands): 82 s on 4 vCPUs (AMD EPYC)."]}}